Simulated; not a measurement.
{"formula": "LiCuInF6", "space_group": "P4_2nm", "property": "magnetic ground state among collinear orders", "method": {"name": "r²SCAN", "program": "dft", "known_error": "On insulators without a U in our tests, it told rightly whether a magnet has a net moment or is an antiferromagnet in 124 of 135, missed measured ordered moments by 0.4 μB on average, and gave an order to 9 of 22 that really have none. Its competing phases and elements may have used any of our builds. Put on one zero, their energies agreed within 0.13 meV per atom in nine of ten, but about one magnetic run in fifty ended in another state."}, "notes": ["The moments are spins alone, and a site's is that within a sphere whose radius is about 0.4 of its atom's shortest bond.", "A label such as F3 counts that element's sites, in the structure's order."], "caution": "Some of these results are doubtful; see the notes after them.", "values": {"magnetic_order": "antiferromagnetic", "kind_of_order_is_decided_in_this_method": true, "net_moment_μB_per_formula_unit": 0.0, "site_moments_μB": {"Cu": [0.8, -0.8], "F3": [0.05, -0.05]}, "list_of_orders": [{"order": "the ground state's order (spins opposed in half of the Cu–Cu pairs at 4.68 Å and half at 5.85 Å)", "energy_meV_per_magnetic_atom": -1.8}, {"order": "parallel spins", "energy_meV_per_magnetic_atom": 0}, {"order": "spins opposed in all of the Cu–Cu pairs at 4.68 Å and half at 5.85 Å", "energy_meV_per_magnetic_atom": 0.0}, {"order": "spins opposed in none of the Cu–Cu pairs at 4.68 Å and half at 5.85 Å", "energy_meV_per_magnetic_atom": 0.1}]}, "structure": {"cell": {"a": 4.679, "c": 9.654}, "sites": [["Li", "2a", 0, 0, 0], ["Cu", "2a", 0, 0, 0.3283], ["In", "2a", 0, 0, 0.6596], ["F", "4c", 0.1915, 0.1915, 0.1595], ["F", "4c", 0.2027, 0.2027, 0.4939], ["F", "4c", 0.2102, 0.2102, 0.8262]], "relaxed_in": "r²SCAN", "starting_structure": "a calculated one from the Alexandria database"}, "ground_state": {"method": "r²SCAN", "program": "dft", "energy_above_hull_meV_per_atom": 28}, "notes_on_the_results": {"notes": ["By their coarse meshes of k-points, the list's energies can be several meV off.", "Spins are opposed in half of the Cu–Cu pairs at 4.68 Å and in half at 5.85 Å. The spins form (100) layers 2.3 Å apart, two up and two down.", "This is the lowest state found from eight collinear starts. The list's distances and energies, per Cu, are from rougher runs with fewer k-points, on the structure relaxed from parallel spins. With the full k-points, and relaxed only where that promised a gain, this state lies 1.8 meV per Cu below parallel spins. Relaxing this order promised next to no gain, so its structure is the one to which the parallel start relaxed. The list leaves out further states, from +0.1 up.", "Without a U, the gap in r²SCAN of a compound with moments on an open d shell can be several times too narrow."]}}